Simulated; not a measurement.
{"formula": "FeSe2O5", "space_group": "Pbcn", "property": "orbital make-up of the electronic states", "method": {"name": "r²SCAN+U (U = 2.5 eV on Fe), with Löwdin's projections of the states", "program": "our DFT code", "known_error": "In our tests on eleven compounds of Cr to Ni, VASP's U, which acts on other orbitals than our DFT code's, gave the d states 1 to 9 points more of the valence edge, in one made the lowest empty state another band's, and moved the d states' centre up by up to 0.4 eV and the anion's p down by up to 0.6 in the five where those were compared, while another choice of orbitals often changes a share by 10 to 60% of itself."}, "notes": ["Our DFT code projects the states on free atoms' orbitals, made orthogonal by Löwdin's method, and our own script averages over energy, so counts and shares are approximate.", "A shell's centre is the mean energy of the middle 80% of its filled states, over all its element's atoms, and its marks are the means around their 10% and 90% points. Its count includes its share of the bonds, so a formally empty shell has one too.", "What a shell has below the lowest energy that is counted, as in the 2s bands of N, O and F, is left out, so its count can be short.", "Energies are from the valence-band top, and states are counted down to −12 eV. A shell may have gaps between its marks, so its centre is a mean and needn't be a level. Weight in a distant band can pull a mark far out, and the centre too.", "The U lowers the filled states of the shell that it acts on and raises the empty ones, so these figures depend on its size.", "The shares of the highest filled and the lowest empty state are means over any states that are degenerate with them. Those within 0.3 eV can differ, since a flatter band nearby can outweigh that state.", "The rest of the states lies in shells that aren't named, such as most elements' outer s, or in no orbital, as between the atoms. Most metals' empty p shells aren't projected on, so their neighbours' counts and shares take in part of that weight.", "These states are calculated without spin–orbit coupling, which would split Se 4p.", "The remaining notes are on the crystal's structure and ground state.", "In our tests on oxides, the gap in r²SCAN with a U missed measured ones by 0.5 eV on average, and was about as often too wide as too narrow.", "r²SCAN+U can choose the wrong magnetic order, or give one to a crystal that really has none."], "caution": "The crystal's structure or ground state is in some doubt; see the notes after the results.", "structure": {"cell": {"a": 6.804, "b": 10.526, "c": 6.21}, "sites": [["Fe", "4c", 0, 0.0584, 0.25], ["Se", "8d", 0.1321, 0.3452, 0.0354], ["O", "4c", 0, 0.4301, 0.25], ["O", "8d", 0.1558, 0.0709, 0.5523], ["O", "8d", 0.1919, 0.2099, 0.1589]], "relaxed_in": "r²SCAN+U (U = 2.5 eV on Fe)", "starting_structure": "a calculated one from the Alexandria database"}, "values": {"filled_shells": {"Fe 3d": {"electrons_per_atom": 6.1, "centre_eV": -3.26, "lower_mark_eV": -6.0, "upper_mark_eV": -0.2}, "Se 4p": {"electrons_per_atom": 2.0, "centre_eV": -6.22, "lower_mark_eV": -8.1, "upper_mark_eV": -2.5}, "O 2p": {"electrons_per_atom": 4.8, "centre_eV": -4.24, "lower_mark_eV": -7.5, "upper_mark_eV": -2.1}}, "shares_within_0.3_eV_of_the_valence_band_top_percent": {"Fe 3d": 90, "O 2p": 6, "Se 4p": 2, "the rest": 2}, "shares_within_0.3_eV_of_the_conduction_band_bottom_percent": {"Se 4p": 56, "O 2p": 21, "Fe 3d": 8, "the rest": 15}, "shares_of_the_highest_filled_state_percent": {"Fe 3d": 90, "O 2p": 7, "Se 4p": 2, "the rest": 2}, "shares_of_the_lowest_empty_state_percent": {"Se 4p": 57, "O 2p": 22, "Fe 3d": 6, "the rest": 15}}, "ground_state": {"method": "r²SCAN+U", "program": "our DFT code", "energy_above_hull_meV_per_atom": 32, "magnetic_order": "antiferromagnetic"}, "notes_on_the_results": {"notes": ["The remaining notes are on the crystal's structure and ground state.", "The electrons with a U may settle in several states, and this is the lowest that a search found in this cell."]}, "run_times": {"this_property": ["Our DFT code, r²SCAN+U single point with density of states (32 atoms, 48 k-points, 432-point k-mesh for the density of states, spin-polarised): 9.1 min on 16 vCPUs (AMD EPYC)."]}}